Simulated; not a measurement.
{"series": "Responses to fields and strains: Al0.75Sc0.25N with n La on cation sites, in a cell of 48 formula units, as a film at -3% strain", "what_changes": "the number n", "about": "These values are gathered from the members' own records, and the series may have further members that aren't given here. A pair of members is compared in the methods that have both. The methods disagree on it if two put it in opposite orders, each by more than any stated margin, and it's otherwise too close to tell if one is within that margin. Signs are counted likewise. A percentage is null where the mean size is within the margin. Agreement between methods doesn't show that they're right.", "quantities": [{"quantity": "the wurtzite phase's static permittivity along c", "methods_and_checks": ["DFT, for one domain at 0 K, from structures that the learned potential PET-MAD proposed. Each functional has its own relaxations. Against measurements, the static permittivity of stress-free cells in r²SCAN+rVV10 had errors of −35 to +15% (9 values) in AlN and its alloys."], "members": [{"member": "n = 0 (Al36Sc12N48)", "r²SCAN+rVV10": 10.58, "r²SCAN": 10.62, "PBEsol": 11.24, "LDA": 11.02}, {"member": "n = 4 (Al32Sc12La4N48)", "r²SCAN+rVV10": 13.52, "r²SCAN": 13.48, "PBEsol": 14.33, "LDA": 14.28}, {"member": "n = 8 (Al28Sc12La8N48)", "r²SCAN+rVV10": 15.19, "r²SCAN": 15.35, "PBEsol": 16.08, "LDA": 15.82}], "agreement": {"margin": 0.05, "all methods": {"on_each_member's_sign": {"agree": 3, "disagree": 0}, "on_each_pair's_order": {"agree": 3, "disagree": 0}}, "r²SCAN against r²SCAN+rVV10": {"on_each_member's_sign": {"agree": 3, "disagree": 0}, "on_each_pair's_order": {"agree": 3, "disagree": 0}, "mean_difference": 0.0533, "mean_absolute_difference_as_percent_of_the_mean_size": 0.6, "mean_absolute_difference_in_changes_between_members_as_percent_of_their_mean_size": 4.3}, "PBEsol against r²SCAN+rVV10": {"on_each_member's_sign": {"agree": 3, "disagree": 0}, "on_each_pair's_order": {"agree": 3, "disagree": 0}, "mean_difference": 0.787, "mean_absolute_difference_as_percent_of_the_mean_size": 6.0, "mean_absolute_difference_in_changes_between_members_as_percent_of_their_mean_size": 5.0}, "LDA against r²SCAN+rVV10": {"on_each_member's_sign": {"agree": 3, "disagree": 0}, "on_each_pair's_order": {"agree": 3, "disagree": 0}, "mean_difference": 0.61, "mean_absolute_difference_as_percent_of_the_mean_size": 4.7, "mean_absolute_difference_in_changes_between_members_as_percent_of_their_mean_size": 6.9}}}, {"quantity": "the wurtzite phase's e33, in C/m²", "methods_and_checks": ["DFT, for one domain at 0 K, from structures that the learned potential PET-MAD proposed. Each functional has its own relaxations. Against measurements, the constants e of stress-free cells in r²SCAN+rVV10 had errors of −13 to +24% (14 values) in AlN and its alloys."], "members": [{"member": "n = 0 (Al36Sc12N48)", "r²SCAN+rVV10": 1.38, "r²SCAN": 1.32, "PBEsol": 1.43, "LDA": 1.53}, {"member": "n = 4 (Al32Sc12La4N48)", "r²SCAN+rVV10": 1.71, "r²SCAN": 1.62, "PBEsol": 1.81, "LDA": 1.96}, {"member": "n = 8 (Al28Sc12La8N48)", "r²SCAN+rVV10": 1.16, "r²SCAN": 1.14, "PBEsol": 1.25, "LDA": 1.29}], "agreement": {"margin": 0.015, "all methods": {"on_each_member's_sign": {"agree": 3, "disagree": 0}, "on_each_pair's_order": {"agree": 3, "disagree": 0}}, "r²SCAN against r²SCAN+rVV10": {"on_each_member's_sign": {"agree": 3, "disagree": 0}, "on_each_pair's_order": {"agree": 3, "disagree": 0}, "mean_difference": -0.0567, "mean_absolute_difference_as_percent_of_the_mean_size": 4.0, "mean_absolute_difference_in_changes_between_members_as_percent_of_their_mean_size": 12.7}, "PBEsol against r²SCAN+rVV10": {"on_each_member's_sign": {"agree": 3, "disagree": 0}, "on_each_pair's_order": {"agree": 3, "disagree": 0}, "mean_difference": 0.08, "mean_absolute_difference_as_percent_of_the_mean_size": 5.6, "mean_absolute_difference_in_changes_between_members_as_percent_of_their_mean_size": 9.1}, "LDA against r²SCAN+rVV10": {"on_each_member's_sign": {"agree": 3, "disagree": 0}, "on_each_pair's_order": {"agree": 3, "disagree": 0}, "mean_difference": 0.177, "mean_absolute_difference_as_percent_of_the_mean_size": 12.5, "mean_absolute_difference_in_changes_between_members_as_percent_of_their_mean_size": 21.8}}}, {"quantity": "the wurtzite phase's d33 with its plane clamped, in pm/V", "methods_and_checks": ["DFT, for one domain at 0 K, from structures that the learned potential PET-MAD proposed. Each functional has its own relaxations. Against measurements, the constants d of stress-free cells in r²SCAN+rVV10 had errors of −22 to +28% (9 values) in AlN and its alloys."], "members": [{"member": "n = 0 (Al36Sc12N48)", "r²SCAN+rVV10": 4.19, "r²SCAN": 4.01, "PBEsol": 4.68, "LDA": 4.83}, {"member": "n = 4 (Al32Sc12La4N48)", "r²SCAN+rVV10": 6.23, "r²SCAN": 5.93, "PBEsol": 7.18, "LDA": 7.45}, {"member": "n = 8 (Al28Sc12La8N48)", "r²SCAN+rVV10": 4.39, "r²SCAN": 4.37, "PBEsol": 5.04, "LDA": 4.95}], "agreement": {"margin": 0.05, "all methods": {"on_each_member's_sign": {"agree": 3, "disagree": 0}, "on_each_pair's_order": {"agree": 3, "disagree": 0}}, "r²SCAN against r²SCAN+rVV10": {"on_each_member's_sign": {"agree": 3, "disagree": 0}, "on_each_pair's_order": {"agree": 3, "disagree": 0}, "mean_difference": -0.167, "mean_absolute_difference_as_percent_of_the_mean_size": 3.4, "mean_absolute_difference_in_changes_between_members_as_percent_of_their_mean_size": 13.7}, "PBEsol against r²SCAN+rVV10": {"on_each_member's_sign": {"agree": 3, "disagree": 0}, "on_each_pair's_order": {"agree": 3, "disagree": 0}, "mean_difference": 0.697, "mean_absolute_difference_as_percent_of_the_mean_size": 14.1, "mean_absolute_difference_in_changes_between_members_as_percent_of_their_mean_size": 22.5}, "LDA against r²SCAN+rVV10": {"on_each_member's_sign": {"agree": 3, "disagree": 0}, "on_each_pair's_order": {"agree": 3, "disagree": 0}, "mean_difference": 0.807, "mean_absolute_difference_as_percent_of_the_mean_size": 16.3, "mean_absolute_difference_in_changes_between_members_as_percent_of_their_mean_size": 32.4}}}, {"quantity": "the wurtzite phase's thickness coupling kt², in %", "methods_and_checks": ["DFT, for one domain at 0 K, from structures that the learned potential PET-MAD proposed. Each functional has its own relaxations. Against measurements, the coupling of stress-free cells in r²SCAN+rVV10 had errors of −4 to +94% (7 values) in AlN and its alloys."], "members": [{"member": "n = 0 (Al36Sc12N48)", "r²SCAN+rVV10": 5.8, "r²SCAN": 5.3, "PBEsol": 6.3, "LDA": 7.0}, {"member": "n = 4 (Al32Sc12La4N48)", "r²SCAN+rVV10": 8.2, "r²SCAN": 7.4, "PBEsol": 9.3, "LDA": 10.3}, {"member": "n = 8 (Al28Sc12La8N48)", "r²SCAN+rVV10": 3.7, "r²SCAN": 3.5, "PBEsol": 4.2, "LDA": 4.4}], "agreement": {"margin": 0.15, "all methods": {"on_each_member's_sign": {"agree": 3, "disagree": 0}, "on_each_pair's_order": {"agree": 3, "disagree": 0}}, "r²SCAN against r²SCAN+rVV10": {"on_each_member's_sign": {"agree": 3, "disagree": 0}, "on_each_pair's_order": {"agree": 3, "disagree": 0}, "mean_difference": -0.5, "mean_absolute_difference_as_percent_of_the_mean_size": 8.5, "mean_absolute_difference_in_changes_between_members_as_percent_of_their_mean_size": 13.3}, "PBEsol against r²SCAN+rVV10": {"on_each_member's_sign": {"agree": 3, "disagree": 0}, "on_each_pair's_order": {"agree": 3, "disagree": 0}, "mean_difference": 0.7, "mean_absolute_difference_as_percent_of_the_mean_size": 11.9, "mean_absolute_difference_in_changes_between_members_as_percent_of_their_mean_size": 13.3}, "LDA against r²SCAN+rVV10": {"on_each_member's_sign": {"agree": 3, "disagree": 0}, "on_each_pair's_order": {"agree": 3, "disagree": 0}, "mean_difference": 1.33, "mean_absolute_difference_as_percent_of_the_mean_size": 22.6, "mean_absolute_difference_in_changes_between_members_as_percent_of_their_mean_size": 31.1}}}, {"quantity": "the wurtzite phase's C33, in GPa", "methods_and_checks": ["DFT, for one domain at 0 K, from structures that the learned potential PET-MAD proposed. Each functional has its own relaxations. Against measurements, the stiffness of stress-free cells in r²SCAN+rVV10 had errors of −16 to +14% (19 values) in AlN and its alloys."], "members": [{"member": "n = 0 (Al36Sc12N48)", "r²SCAN+rVV10": 330.0, "r²SCAN": 331.0, "PBEsol": 306.0, "LDA": 317.0}, {"member": "n = 4 (Al32Sc12La4N48)", "r²SCAN+rVV10": 274.0, "r²SCAN": 273.0, "PBEsol": 252.0, "LDA": 263.0}, {"member": "n = 8 (Al28Sc12La8N48)", "r²SCAN+rVV10": 265.0, "r²SCAN": 261.0, "PBEsol": 249.0, "LDA": 261.0}], "agreement": {"margin": 1.5, "all methods": {"on_each_member's_sign": {"agree": 3, "disagree": 0}, "on_each_pair's_order": {"agree": 3, "disagree": 0}}, "r²SCAN against r²SCAN+rVV10": {"on_each_member's_sign": {"agree": 3, "disagree": 0}, "on_each_pair's_order": {"agree": 3, "disagree": 0}, "mean_difference": -1.33, "mean_absolute_difference_as_percent_of_the_mean_size": 0.7, "mean_absolute_difference_in_changes_between_members_as_percent_of_their_mean_size": 7.7}, "PBEsol against r²SCAN+rVV10": {"on_each_member's_sign": {"agree": 3, "disagree": 0}, "on_each_pair's_order": {"agree": 3, "disagree": 0}, "mean_difference": -20.7, "mean_absolute_difference_as_percent_of_the_mean_size": 7.1, "mean_absolute_difference_in_changes_between_members_as_percent_of_their_mean_size": 12.3}, "LDA against r²SCAN+rVV10": {"on_each_member's_sign": {"agree": 3, "disagree": 0}, "on_each_pair's_order": {"agree": 3, "disagree": 0}, "mean_difference": -9.33, "mean_absolute_difference_as_percent_of_the_mean_size": 3.2, "mean_absolute_difference_in_changes_between_members_as_percent_of_their_mean_size": 13.8}}}]}